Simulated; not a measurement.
{"formula": "CuSi", "space_group": "Immm", "property": "optical response and colour of a metal", "method": {"name": "r²SCAN", "program": "dft", "known_error": "In our tests on 21 metals, its reflectance near 633 nm missed the measured one by 4 percentage points in the median, but by 19 to 28 in copper, TiN and AuAl₂, and in an earlier test by 38 in VN."}, "notes": ["The spectrum is that of independent particles, without local fields or spin–orbit coupling. The free electrons' damping isn't calculated, but taken as 0.1 eV. The transitions between bands are smeared by 0.1 eV, and their lifetimes, which would smooth peaks and dips, are left out.", "A reflectance is a flat surface's at normal incidence, and the colour is that of its mirror reflection in daylight. They and ε are means over polarisations. The film is free-standing and has that mean ε, and the sunlight is AM1.5G. The sphere is far smaller than the wavelength, and a value for a range is a mean over photon energy.", "r²SCAN puts the filled d bands of Cu too high, so any transitions from them begin too low, in a true metal by some tenths of an eV.", "The lowest plasmon is taken as the first energy at which ε₁ rises through zero with an ε₂ under 2, or under 5 if that zero is sharp."], "values": {"unscreened_plasma_energy_of_free_electrons_eV": 6.57, "least_unscreened_plasma_energy_over_polarisations_eV": 6.3, "polarisation_of_plasmon_and_onset": "none, as they are those of the mean ε", "lowest_plasmon_eV": null, "interband_onset_eV": null, "reflectance_percent": {"450 nm": 57, "550 nm": 57, "633 nm": 58, "650 nm": 59}, "permittivity_at_633_nm": {"ε1": -5.6, "ε2": 19}, "interband_ε2": {"0.5 eV": 27, "0.75 eV": 40, "1 eV": 36, "1.25 eV": 26, "1.5 eV": 20, "2 eV": 18, "3 eV": 11, "5 eV": 12}, "plasmonic_quality_−ε1/ε2_at_633_nm": 0.3, "colour_CIELAB": {"L*": 80, "a*": -1, "b*": 1, "C*": 1}, "sunlight_absorbed_by_an_opaque_piece_percent": 34, "daylight_through_a_10_nm_film_percent": 23, "width_of_hyperbolic_range_eV": 0.0, "absorption_of_a_small_sphere_in_water_um2_per_um3": {"400 to 700 nm": 17, "700 to 1350 nm": 5.0}, "mean_interband_ε2_from_800_to_2500_nm": 31}, "structure": {"cell": {"a": 2.512, "b": 3.641, "c": 12.084}, "sites": [["Cu", "4i", 0, 0, 0.1817], ["Si", "4i", 0, 0, 0.4007]], "relaxed_in": "r²SCAN", "starting_structure": "a calculated one from the Alexandria database"}, "ground_state": {"method": "r²SCAN", "program": "dft", "energy_above_hull_meV_per_atom": 127, "magnetic_order": "none"}, "notes_on_the_results": {"notes": ["The free electrons' plasma energy is 6.57 eV (6.8 along a, 6.7 along b and 6.3 along c). The mean ε₁ first rises through zero at 3.47 eV, but with an ε₂ of 10 that is too damped to count as a plasmon. The mean ε has no plasmon up to 16 eV.", "Up to 8 eV, the mean ε₂ of the transitions between bands has local peaks of 40 at 0.8 eV and 13 at 4.5 eV. It is already over 1 at 0.3 eV, the lowest energy that is looked at, so no onset is given.", "At 633 nm, by axis, ε is −10 + 27i along a, −3.1 + 17i along b and −3.3 + 13i along c. Depending on the polarisation, it reflects 66% along a, 55% along b and 52% along c, a contrast of 14 points.", "The absorption of a small sphere of it in water has no strong, clear peak between 0.5 and 5 eV, but rises to 46 μm² per μm³ by 5 eV. The sphere's plasmon needs ε₁ near −3.5 and a small ε₂.", "From 3.30 eV to 4.78 eV, ε₁ is negative for one polarisation and positive for another, and that is the widest of several such stretches. But to count as hyperbolic it has to be larger in size than ε₂ in both, and no such range is 0.05 eV wide. Within that stretch it comes nearest at 3.47 eV, where ε is −3.9 + 11i along a, 0.41 + 9.2i along b and 3.4 + 9.7i along c."]}, "run_times": {"this_property": ["r²SCAN single point with independent-particle optics (4 atoms, 1,200 k-points, 18 empty bands): 9.6 min on 4 vCPUs (AMD EPYC)."]}}